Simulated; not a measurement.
{"formula": "Mn3Sn2V(PO4)6", "space_group": "R3", "property": "orbital make-up of the electronic states", "method": {"name": "r²SCAN+U (U = 1.7 eV on Mn and 1 eV on V), with Löwdin's projections of the states", "program": "our DFT code", "known_error": "In our tests on eleven compounds of Cr to Ni, VASP's U, which acts on other orbitals than our DFT code's, gave the d states 1 to 9 points more of the valence edge, in one made the lowest empty state another band's, and moved the d states' centre up by up to 0.4 eV and the anion's p down by up to 0.6 in the five where those were compared, while another choice of orbitals often changes a share by 10 to 60% of itself."}, "notes": ["Our DFT code projects the states on free atoms' orbitals, made orthogonal by Löwdin's method, and our own script averages over energy, so counts and shares are approximate.", "A shell's centre is the mean energy of the middle 80% of its filled states, over all its element's atoms, and its marks are the means around their 10% and 90% points. Its count includes its share of the bonds, so a formally empty shell has one too.", "What a shell has below the lowest energy that is counted, as in the 2s bands of N, O and F, is left out, so its count can be short.", "Energies are from the valence-band top, and states are counted down to −12 eV, or −17 for Sn 5s. A shell may have gaps between its marks, so its centre is a mean and needn't be a level. Weight in a distant band can pull a mark far out, and the centre too.", "The U lowers the filled states of the shell that it acts on and raises the empty ones, so these figures depend on its size.", "The shares of the highest filled and the lowest empty state are means over any states that are degenerate with them. Those within 0.3 eV can differ, since a flatter band nearby can outweigh that state.", "The rest of the states lies in shells that aren't named, such as most elements' outer s, or in no orbital, as between the atoms. Most metals' empty p shells aren't projected on, so their neighbours' counts and shares take in part of that weight.", "These states are calculated without spin–orbit coupling, which would split Sn 5p.", "The remaining notes are on the crystal's structure and ground state.", "In our tests on oxides, the gap in r²SCAN with a U missed measured ones by 0.5 eV on average, and was about as often too wide as too narrow.", "r²SCAN+U can choose the wrong magnetic order, or give one to a crystal that really has none."], "caution": "The crystal's structure or ground state is in some doubt; see the notes after the results.", "structure": {"cell": {"a": 8.516, "c": 21.74}, "sites": [["Mn", "3a", 0, 0, 0], ["Mn", "3a", 0, 0, 0.1999], ["Mn", "3a", 0, 0, 0.5042], ["Sn", "3a", 0, 0, 0.3509], ["Sn", "3a", 0, 0, 0.85], ["V", "3a", 0, 0, 0.7037], ["P", "9b", 0.0028, 0.7084, 0.0965], ["P", "9b", 0.0337, 0.3686, 0.274], ["O", "9b", 0.0177, 0.2306, 0.5455], ["O", "9b", 0.0254, 0.1877, 0.9445], ["O", "9b", 0.0239, 0.1957, 0.6607], ["O", "9b", 0.0509, 0.1962, 0.2844], ["O", "9b", 0.1131, 0.6665, 0.8258], ["O", "9b", 0.1734, 0.7043, 0.711], ["O", "9b", 0.1621, 0.6831, 0.4277], ["O", "9b", 0.1897, 0.7216, 0.0831]], "relaxed_in": "r²SCAN+U (U = 1.7 eV on Mn and 1 eV on V)", "starting_structure": "a calculated one from the Alexandria database"}, "values": {"filled_shells": {"Mn 3d": {"electrons_per_atom": 5.0, "centre_eV": -3.05, "lower_mark_eV": -6.8, "upper_mark_eV": -0.6}, "Sn 5s": {"electrons_per_atom": 1.3, "centre_eV": -5.04, "lower_mark_eV": -10.5, "upper_mark_eV": -0.8}, "Sn 5p": {"electrons_per_atom": 0.8, "centre_eV": -6.03, "lower_mark_eV": -9.7, "upper_mark_eV": -3.2}, "V 3d": {"electrons_per_atom": 2.9, "centre_eV": -4.08, "lower_mark_eV": -8.2, "upper_mark_eV": -0.1}, "P 3p": {"electrons_per_atom": 1.0, "centre_eV": -6.29, "lower_mark_eV": -8.1, "upper_mark_eV": -3.3}, "O 2p": {"electrons_per_atom": 5.0, "centre_eV": -4.14, "lower_mark_eV": -7.9, "upper_mark_eV": -1.6}}, "shares_within_0.3_eV_of_the_valence_band_top_percent": {"O 2p": 39, "Mn 3d": 30, "V 3d": 23, "Sn 5s": 3, "P 3p": 1, "the rest": 4}, "shares_within_0.3_eV_of_the_conduction_band_bottom_percent": {"V 3d": 37, "O 2p": 27, "Mn 3d": 27, "P 3p": 1, "Sn 5p": 1, "the rest": 7}, "shares_of_the_highest_filled_state_percent": {"V 3d": 43, "O 2p": 42, "Sn 5s": 10, "P 3p": 1, "the rest": 4}, "shares_of_the_lowest_empty_state_percent": {"Mn 3d": 39, "O 2p": 26, "V 3d": 24, "P 3p": 1, "Sn 5p": 1, "the rest": 9}, "other_spins_edge_below_the_valence_band_top_eV": 0.77, "other_spins_edge_above_the_conduction_band_bottom_eV": 0.85, "top_and_bottom_have_opposite_spins": false}, "ground_state": {"method": "r²SCAN+U", "program": "our DFT code", "energy_above_hull_meV_per_atom": 114, "magnetic_order": "ferromagnetic", "kind_of_order_is_decided_in_this_method": false}, "notes_on_the_results": {"notes": ["The remaining notes are on the crystal's structure and ground state.", "The magnetic order is undecided, since the lowest states are too close to rank with confidence.", "The gap depends on the order: in r²SCAN+U and on the same k-points, another state, with opposed spins and no net moment, has a gap that is 0.09 eV wider.", "The electrons with a U may settle in several states, and this is the lowest that a search found in this cell."]}, "run_times": {"this_property": ["Our DFT code, r²SCAN+U single point with density of states (36 atoms, 4×4×4 k-mesh, 8×8×8 k-mesh for the density of states, spin-polarised): 6.5 min on 16 vCPUs (Intel Xeon)."]}}